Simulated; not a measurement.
{"formula": "Cu2ZrSe3", "space_group": "P2_1/m", "property": "refractive index and optical absorption", "method": {"name": "r²SCAN+rVV10 by independent particles, moved to HSE06's gap, without excitons, local fields, phonons or spin–orbit coupling", "program": "dft", "known_error": "In our tests on 54 crystals with direct gaps over 1.2 eV, it missed the refractive index measured below the gap by 3% on average, while Abbe numbers were about a quarter too high, and absorption near the edge was often only half the measured."}, "notes": ["The onsets share the error of HSE06's gap. In our tests on nine compounds of Cu with an early transition metal, HSE06 was usually too wide, by 0.3 eV on average, and in two such oxides of Ag it was within 0.25.", "Coordinates of k are in the reciprocal axes of the conventional cell.", "The remaining notes are on the crystal's structure and ground state.", "r²SCAN+rVV10 puts Cu's and Ag's filled d levels too high, so such a compound's gap is typically 0.6 to 1.1 eV too narrow, and can close."], "caution": "Some of these results are doubtful; see the notes after them.", "structure": {"cell": {"a": 6.99, "b": 3.777, "c": 10.033, "beta": 101}, "sites": [["Cu", "2e", 0.0574, 0.25, 0.424], ["Cu", "2e", 0.582, 0.25, 0.0835], ["Zr", "2e", 0.2465, 0.25, 0.7058], ["Se", "2e", 0.5907, 0.25, 0.8388], ["Se", "2e", 0.7245, 0.25, 0.4955], ["Se", "2e", 0.935, 0.25, 0.1767]], "relaxed_in": "r²SCAN+rVV10", "starting_structure": "a calculated one from the Alexandria database"}, "values": {"refractive_index_at_long_wavelengths": 3.1, "electronic_permittivity": 9.58, "refractive_index_at_589_nm": 3.23, "refractive_index_at_589_nm_by_polarisation": {"along b": 2.81, "at 35° from c": 3.09, "at 46° from a": 3.75}, "birefringence_at_long_wavelengths": 0.555, "birefringence_at_589_nm": 0.935, "abbe_number": null, "onset_of_direct_absorption_at_1_per_μm_eV": 1.09, "onset_above_band_gap_eV": 0.07, "onset_of_direct_absorption_at_10_per_μm_eV": 1.81, "direct_absorption_at_589_nm_per_μm": 11, "efficiency_of_an_ideal_solar_cell_0.5_μm_thick_by_direct_absorption_percent": 28.0}, "ground_state": {"method": "r²SCAN+rVV10", "program": "dft", "energy_above_hull_meV_per_atom": 45, "magnetic_order": "none"}, "notes_on_the_results": {"notes": ["Every transition is moved up by 0.56 eV, which makes the least direct gap 1.09 eV, as in HSE06. The band gap in HSE06 is 1.01 eV, and without phonons nothing is absorbed between the two.", "The transition across r²SCAN+rVV10's least direct gap, at a point near k = (0.21, 0, −0.41), is weak: its Kane energy 2|p|²/m is 0.12 eV, as a mean over polarisations. The first transition at that point whose mean Kane energy is 1 eV or more lies 1.96 eV higher.", "Some polarisation reaches 1 per μm at 1.09 eV, and at 1.78 eV all of them do, a spread of 0.69 eV. The first polarisation lies along b and the last at 20° from a, 90° apart. In between, the strongest absorption falls back to 1.6 per μm, at 1.52 eV.", "Up to 8 eV, the mean ε₂, smoothed by 0.1 eV, has peaks of 1.8 at 1.3 eV, 4.4 at 1.9 eV, 11 at 3.7 eV and 7.9 at 6.8 eV.", "Light of 589 nm lies above the direct gap, so the index there is the real part of a complex one, which we haven't tested and which can change fast with the wavelength. The mean index rises by 0.0381 from 656 to 486 nm, for an Abbe number of 58.6, which doesn't count, since the crystal absorbs at or near those wavelengths.", "Sunlight (AM1.5G) offers 47.5 mA/cm² above the band gap of 1.01 eV, of which a film 500 nm thick on a mirror, with no reflection at its front, absorbs 42.2 by direct transitions. With only the radiative loss of a perfect absorber with that gap, a film's efficiency would be 28.0%. That is as uncertain as the absorption near the edge.", "The shift exceeds the gap that it corrects, so the strength of the absorption near the edge is uncertain. Local fields would lower the index and the absorption most for light polarised perpendicular to its layers. In our tests on four layered semiconductors, that index less the one within the layers was 0.2 to 0.6 too high, so a large birefringence may be half the real one, and a small one many times too small or of the wrong sign.", "The remaining notes are on the crystal's structure and ground state.", "The crystal lies 45 meV per atom above another structure of this formula, one built by analogy with a form of Cu₂ZrTe₃, in space group C2/m."]}, "run_times": {"this_property": ["HSE06 single point with band energies (12 atoms, 70 k-points, bands at 6 k-points): 45 s on 16 vCPUs (AMD EPYC).", "r²SCAN+rVV10 single point with independent-particle optics (12 atoms, 120 k-points, 158 bands, k·p interpolation between the k-points): 1.8 min on 4 vCPUs (AMD EPYC).", "r²SCAN+rVV10 single point with independent-particle optics (12 atoms, 120 k-points, 1 k-point for the optics, 28 empty bands): 22 s on 16 vCPUs (AMD EPYC).", "Together these used 25 vCPU-minutes."]}}